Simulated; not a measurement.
{"formula": "Sr3Ag2Ge4", "space_group": "C2/m", "property": "relaxed structure and formation energy", "method": {"name": "r²SCAN", "program": "dft", "known_error": "On alloys and other crystals with few anions or none in our tests, it missed measured formation enthalpies by 0.05 eV per atom and volumes by 1.5% on average. Its competing phases and elements may have used any of our builds. Put on one zero, their energies agreed within 0.13 meV per atom in nine of ten, but about one magnetic run in fifty ended in another state."}, "notes": ["A learned potential took the relaxation's first steps, and DFT finished it. No distortion of lower symmetry was looked for, except any that an order of spins or orbitals brings, so the crystal may be unstable against one.", "The hull is built from a list of measured and predicted phases of these elements, in the same method. Most of those were relaxed by a learned potential and then loosely by DFT, which in a few left the potential's cell as it was.", "In our tests the cohesive energies of 22 transition metals missed by 0.4 eV per atom on average, and a compound carries its elements' errors in proportion.", "The states at the Fermi level are averaged over about 0.1 eV.", "A label such as Sr1 counts that element's sites, in the structure's order.", "The formation energy is relative to fcc Sr (ferromagnetic in r²SCAN, unlike the real metal; the moments lower that metal by about 8 meV per Sr atom), fcc Ag and diamond Ge.", "Our list of phases has no other structure of this formula, so none was compared."], "structure": {"cell": {"a": 11.982, "b": 4.36, "c": 8.941, "beta": 99.15}, "sites": [["Sr", "2a", 0, 0, 0], ["Sr", "4i", 0.3339, 0, 0.332], ["Ag", "4i", 0.3907, 0, 0.7194], ["Ge", "4i", 0.0534, 0, 0.3947], ["Ge", "4i", 0.281, 0, 0.943]], "relaxed_in": "r²SCAN", "before_relaxation": {"source": "a calculated one from the Alexandria database", "space_group": "C2/m", "cell": {"a": 12.014, "b": 4.43, "c": 8.987, "beta": 99.28}, "sites": [["Sr", "2a", 0, 0, 0], ["Sr", "4i", 0.3338, 0, 0.3318], ["Ag", "4i", 0.3905, 0, 0.7198], ["Ge", "4i", 0.0519, 0, 0.3926], ["Ge", "4i", 0.2785, 0, 0.9428]]}}, "values": {"formation_energy_eV_per_atom": -0.544, "energy_above_hull_meV_per_atom": 24, "cohesive_energy_eV_per_atom": 3.5, "band_gap_eV": 0.0, "states_at_fermi_level_per_eV_per_atom": 0.43, "unenhanced_sommerfeld_coefficient_mJ_per_K2_per_mol_of_atoms": 1.02, "density_g_per_cm3": 5.54, "volume_Å3_per_atom": 25.62, "magnetic_order": "none", "dimensions_of_bonding": 3, "is_polar": false, "nearest_neighbours_Å": {"Ge–Ge": 2.44, "Ag–Ge": 2.54, "Sr–Ge": 3.39}, "neighbours": {"Sr1": "8 Ge (4 at 3.39, 2 at 3.48 and 2 at 3.49 Å) and 4 Ag at 3.42 Å", "Sr2": "8 Ge at 3.39 to 3.49 Å and 4 Ag (1 at 3.40, 1 at 3.42 and 2 at 3.44 Å)", "Ag": "3 Ge (2 at 2.54 and 1 at 2.56 Å) and 6 Sr (1 at 3.40, 3 at 3.42 and 2 at 3.44 Å)", "Ge1": "1 Ge at 2.44 Å, 2 Ag at 2.54 Å and 6 Sr (4 at 3.39 and 2 at 3.49 Å)", "Ge2": "1 Ag at 2.56 Å, 2 Ge at 2.57 Å and 6 Sr at 3.39 to 3.48 Å"}, "lowest_mixture_of_other_formulas": [{"formula": "Sr2AgGe3", "space_group": "Fmmm", "share_of_atoms": 0.756, "formation_energy_eV_per_atom": -0.6, "structure_is_from": "OQMD"}, {"formula": "Sr3AgGe3", "space_group": "C2/m", "share_of_atoms": 0.156, "formation_energy_eV_per_atom": -0.635, "structure_is_from": "our own calculations"}, {"formula": "SrAg5", "space_group": "P6/mmm", "share_of_atoms": 0.089, "formation_energy_eV_per_atom": -0.181, "structure_is_from": "the Materials Project"}], "energy_above_that_mixture_meV_per_atom": 24}, "notes_on_the_results": {"notes": ["The relaxed crystal is itself among the listed phases, one from Alexandria.", "No moments survive from a start with parallel spins."]}, "run_times": {"relaxation_and_ground_state": ["The learned potential PET-MAD, first guess at the structure, which DFT may not use (9 atoms): 42 s on 4 vCPUs (AMD EPYC).", "r²SCAN single point, 2 runs (9 atoms): 15 s (162 k-points, light settings) and 29 s (50 k-points, spin-polarised) on 4 vCPUs (AMD EPYC).", "r²SCAN single point, 2 runs (9 atoms): 10 s (162 k-points, spin-polarised, light settings) and 11 s (432 k-points) on 16 vCPUs (AMD EPYC).", "r²SCAN relaxation (9 atoms, 200 k-points, 5 steps): 17 s on 16 vCPUs (AMD EPYC).", "r²SCAN single point with band energies (9 atoms, 200 k-points, bands at 264 k-points): 21 s on 16 vCPUs (AMD EPYC).", "Together these used 21 vCPU-minutes."]}}